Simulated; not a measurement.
{"material": "amorphous Zr₆₈P₁₈Cu₁₄", "nominal_atomic_percent": {"Cu": 14.0, "P": 18.0, "Zr": 68.0}, "how_its_cells_were_made": "The learned potential PET-MAD-S 1.6 cooled 6 melts of about 100 atoms (starting temperature 2300 to 2600 K) at 25 to 29 K/ps, with its pressure corrected to DFT's, to 45% of their starting temperature, and then to 300 K in a few ps. VASP, in r²SCAN at one k-point, without spin, then relaxed each glass's atoms and volume at 0 K. So fast a quench leaves more disorder than a real glass has, and the composition may really crystallise or unmix.", "cells": 6, "density": {"method": "The volume that VASP's r²SCAN gave after the learned potential's quench.", "known_error": "Against 31 measured amorphous metals it was 3% high on average, and its root-mean-square error in a change was 9%.", "g_per_cm3": 6.48}, "resistivity": {"method": "Calculated by the Kubo–Greenwood formula, in r²SCAN without spin, by our plane-wave PAW DFT code, at 500 eV on a shifted 3×3×3 mesh. The formula's delta function is broadened to a half-width of 0.1 eV at 1/e of its height. The cells' conductivities are averaged over the axes and then over the cells. The structure is VASP's relaxed one, with no thermal motion, so the temperature enters only by the Fermi function. Spin–orbit coupling, localisation beyond the cell, and a real sample's impurities, voids and surfaces are left out.", "known_error": "It narrowly missed our bar on 93 measured amorphous metals with under 40% of Mn, Fe and Co. It was about 10% low on average, and the root-mean-square error of the logarithm was 26% (32% among films), against 53% for one constant. By a split made afterwards, the 71 that are based on transition metals give 21% against 28%, with 83% of clearly different pairs in the right order, where our bar is 85%. All ten that measure over 300 µΩ cm came out at 0.4 to 0.7 of that. Only one of the 93 held nitrogen, and none was a boride or phosphide of an early transition metal.", "numerical_tests": "In tests on other cells, a 4×4×4 mesh moved seven resistivities by −2 to +7%. In PBEsol, 200 atoms moved three glasses' by about 1%, and raised a better conductor's by 19%. Our own sum on VASP's matrix elements agreed within 3% in three cells, in r²SCAN and PBEsol.", "at_300_k_microohm_cm": 179.0, "its_standard_error_over_the_cells": 2.0, "by_cell_microohm_cm": {"1": 176.0, "2": 185.0, "3": 172.0, "4": 179.0, "5": 183.0, "6": 179.0}, "at_other_broadenings_microohm_cm": {"0.05 eV": 188.0, "0.2 eV": 177.0, "0.4 eV": 174.0}, "notes_on_the_results": {"cautions": ["Among the checked alloys that were calculated at 100 to 200 µΩ cm, one constant did as well as this method (22%), so a small difference from another such alloy may not be real."]}}, "thermal_conductivity": {"method": "The electrons' part is from the same Kubo–Greenwood sums, in r²SCAN without spin, by our plane-wave PAW DFT code. The vibrations' part is by the harmonic theory of Allen and Feldman, in r²SCAN without spin, by our plane-wave PAW DFT code. That relaxed the atoms of cells 1 and 2 again, and found the force constants by perturbation theory, at 500 eV and Γ with the levels smeared by 0.2 eV. They were interpolated to 4×4×4 wavevectors, and the theory's delta function was given a standard deviation of 0.51 meV. The structure is frozen at every temperature. Anharmonicity and the long free paths of sound waves are left out.", "known_error": "It failed our check on 17 totals from laboratories, with a root-mean-square error of the logarithm of 44%, against 42% for a guess from one resistivity for all. Without one paper's three Fe–Sn films, whose values are indirect, those are 27 and 39%. By a split made afterwards, the seven non-magnetic ones, all bulk glasses of Zr or Pd, give 9 and 15%, but are too few to judge by. The electrons' part has the resistivity's error. In five non-magnetic glasses the vibrations' part was 0.4 to 0.8 of what the measured total leaves after the Wiedemann–Franz law. Only room temperature was compared.", "cautions": ["Some of these results are doubtful; see the notes after them."], "total_at_300_k_w_per_m_k": 4.64, "electrons_part_at_300_k_w_per_m_k": 4.09, "their_lorenz_number_v2_per_k2": 2.44e-08, "vibrations_part_at_300_k_w_per_m_k": 0.55, "total_by_temperature_w_per_m_k": {"100 K": 1.81, "150 K": 2.56, "200 K": 3.27, "250 K": 3.96, "300 K": 4.64, "400 K": 6.0, "500 K": 7.35, "600 K": 8.71}, "notes_on_the_results": {"cautions": ["In cell 1, some interpolated modes away from Γ are imaginary, and are left out."]}}, "thermopower": {"method": "The same Kubo–Greenwood sums, in r²SCAN without spin, by our plane-wave PAW DFT code.", "known_error": "It isn't converged in the mesh or the broadening, and halving or doubling that flipped its sign in about a third of 270 alloys. In three papers' nine glasses, eight of them based on Ca or Ga, its sign was right, and its root-mean-square error was 4 µV/K, against 6 for guessing zero. It didn't follow their changes with composition.", "at_300_k_microvolt_per_k": 1.4, "its_standard_error_over_the_cells": 0.9, "at_other_broadenings_microvolt_per_k": {"0.05 eV": 1.0, "0.2 eV": 1.4}}, "density_of_states": {"method": "Our sums over the same levels, in r²SCAN without spin, by our plane-wave PAW DFT code, each broadened by exp(−x²/s²) with s = 0.15 eV, and counting both spins.", "known_error": "It wasn't checked against measurements. A measured Sommerfeld coefficient is larger than the bare one, by the electrons' coupling to vibrations and spins.", "at_the_fermi_level_per_ev_and_atom": 0.83, "bare_sommerfeld_coefficient_mj_per_k2_and_mole_of_atoms": 2.0, "by_depth_below_the_fermi_level_per_ev_and_atom": {"0.5 eV": 0.98, "1 eV": 1.0, "1.5 eV": 0.9, "2 eV": 0.63, "2.5 eV": 0.41, "3 eV": 0.9, "3.5 eV": 1.54, "4 eV": 1.23, "4.5 eV": 0.65, "5 eV": 0.5, "5.5 eV": 0.31, "6 eV": 0.12, "6.5 eV": 0.03, "7 eV": 0.0, "7.5 eV": 0.0, "8 eV": 0.0}}, "thermodynamics": {"method": "Our harmonic sums over the modes of cells 1 and 2, in r²SCAN without spin, by our plane-wave PAW DFT code, at constant volume and with no part for electrons or spins.", "known_error": "They weren't checked against measurements. They leave out anharmonicity, expansion, the glass transition and the configurational entropy.", "heat_capacity_j_per_g_k": {"100 K": 0.208, "150 K": 0.259, "200 K": 0.284, "250 K": 0.298, "300 K": 0.306, "400 K": 0.314, "500 K": 0.318, "600 K": 0.321}, "vibrational_entropy_at_300_k_j_per_k_and_mole_of_atoms": 34.5, "zero_point_energy_mev_per_atom": 31.2}, "run_times": ["r²SCAN ground state and Kubo–Greenwood sums in our DFT code, 6 runs (100 atoms): 284 to 352 s each on 16 vCPUs (AMD EPYC).", "r²SCAN relaxation, perturbation theory and Allen–Feldman sums in our DFT code, 2 runs (100 atoms): 2,768 to 3,135 s each on 16 vCPUs (AMD EPYC)."]}